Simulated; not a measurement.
{"material": "CsHg2", "space_group": "Imma (74)", "method": "Plane-wave PAW DFT in our DFT code, on a perfect, fully ordered crystal, which may really be disordered, or stable only at another pressure or temperature. The main method, r²SCAN, relaxed it at 0 K within its space group, and searched its primitive cell for a lower electronic or magnetic state. Its Fermi surface is in r²SCAN, PBEsol, LAK (the meta-GGA of Lebeda, Aschebrock and Kümmel), HSE06 and r²SCAN with spin–orbit coupling, all from that structure and any moments, with no further search. Spin–orbit coupling is left out unless it's named. The interpolated bands were cut into sheets at a row of energies, for a thermal mean at 295 K, and Chambers's formula was summed over the electrons' semiclassical orbits on them, without magnetic breakdown. Except in any section on phonons, the scattering isn't calculated. Every state is assumed to have either the same mean free path λ or the same relaxation time, whose size then cancels from the weak-field Hall coefficient.", "definitions": "The Hall tensor R is that of E = (R B) × J, and is negative for electrons. Its mean is a third of its trace. The Hall density is 1/|eR|, from that mean, and counts the carriers only for a single round pocket. ρλ is the resistivity times an equal path, and its mean is that of the mean conductivity. The Hall mobility is the size of the mean R over the mean resistivity, so in an anisotropic metal it mixes directions. It's left out where the anisotropy is extreme, or puts it above the mobility for every choice of axes. The ballistic conductance is per area of the named plane. x lies along a, y in the plane of a and b, and z at right angles to both.", "tests": "Our tests, as shares of a Hall tensor's largest component (or of 0.5e-10 m³/C, if that is more), for assumed scattering: in the main method, finer meshes and sheets moved about 4,000 metals' tensors at 0 K by a median 0.3%, about one in 100 by over 10%, and the worst by 56%. Our own sum over the triangles stands in for the orbits where the usual sheets failed, where ρλ differs over tenfold between directions, or where the tensors at 0 and 295 K lie very far apart. In PBEsol, VASP with BoltzTraP2 repeated 131 cells of up to 8 atoms within a median 2.5% for equal paths and 5% for equal times, though a tenth were over about 20% off, and the worst 73%. The finer settings moved the mean transverse magnetoresistance at 100 T nm by a median 0.3% of itself and up to 20%, where it's over 0.001%. HSE06's k-mesh is twice as coarse as the others', and neither it nor the phonons' meshes were tested.", "lab_check": "Our Hall coefficients missed their lab check, which was fixed beforehand for equal paths. In 15 nonmagnetic compounds at room temperature, two of them silicides and none an aluminide, the main method's differed from the measured ones by a median 59%, with one sign wrong, and 5 of 14 elements' signs were wrong too. For equal times the compounds' differed by 57%, with no sign wrong. With the phonons' own scattering they differed by 39%, with no sign wrong, in the 14 that gave a value. Most of the measurements are of films or were read off figures, and three doubtful ones were left out. Other studies of three of our worst misses, which we looked for only afterwards, differ from those used by up to tenfold and lie nearer to ours, so these figures may overstate our errors up to twofold.", "series": ["The Cs–Hg system: Hall coefficients", "Crystals in Imma with 4 Hg and 2 X in the primitive cell: Hall coefficients"], "doubts": ["Some of these results are doubtful; see the notes after them."], "with_the_phonons'_scattering": "Its phonons weren't calculated, so its stability is unchecked too.", "Hall_coefficient_at_295_K_for_assumed_scattering_1e-10_m3_C": {"r²SCAN": {"equal_mean_free_paths": {"field along a": -3.9, "field along b": -2.81, "field along c": 3.2, "mean": -1.17}, "equal_relaxation_times": {"field along a": -7.27, "field along b": -7.95, "field along c": -2.85, "mean": -6.02}}, "PBEsol": {"equal_mean_free_paths": {"field along a": -4.37, "field along b": -3.41, "field along c": 2.53, "mean": -1.75}, "equal_relaxation_times": {"field along a": -7.58, "field along b": -7.42, "field along c": -3.12, "mean": -6.04}}, "LAK": {"equal_mean_free_paths": {"field along a": -4.99, "field along b": -3.78, "field along c": 1.77, "mean": -2.34}, "equal_relaxation_times": {"field along a": -7.29, "field along b": -7.84, "field along c": -3.14, "mean": -6.09}}, "HSE06": {"equal_mean_free_paths": {"field along a": -2.95, "field along b": -2.5, "field along c": 3.73, "mean": -0.572}, "equal_relaxation_times": {"field along a": -7.48, "field along b": -7.83, "field along c": -2.93, "mean": -6.08}}, "r²SCAN with spin–orbit coupling": {"equal_mean_free_paths": {"field along a": -3.68, "field along b": -3.67, "field along c": 3.05, "mean": -1.43}, "equal_relaxation_times": {"field along a": -8.46, "field along b": -11.2, "field along c": -5.7, "mean": -8.45}}}, "its_mean_for_equal_paths": {"sign": "All 5 methods with a value have it negative, though they share that assumption.", "range_across_methods_1e-10_m3_C": 1.77, "as_percent_of_their_mean_size": 120.0}, "from_that_mean": {"r²SCAN": {"sign": "as of electrons", "Hall_density_1e22_per_cm3": 5.33, "Hall_density_per_atom": 2.05, "Hall_mobility_for_each_nm_of_path_cm2_V_s": 0.4}, "PBEsol": {"sign": "as of electrons", "Hall_density_1e22_per_cm3": 3.56, "Hall_density_per_atom": 1.37, "Hall_mobility_for_each_nm_of_path_cm2_V_s": 0.622}, "LAK": {"sign": "as of electrons", "Hall_density_1e22_per_cm3": 2.67, "Hall_density_per_atom": 1.03, "Hall_mobility_for_each_nm_of_path_cm2_V_s": 0.835}, "HSE06": {"sign": "as of electrons", "Hall_density_1e22_per_cm3": 10.9, "Hall_density_per_atom": 4.19, "Hall_mobility_for_each_nm_of_path_cm2_V_s": 0.192}, "r²SCAN with spin–orbit coupling": {"sign": "as of electrons", "Hall_density_1e22_per_cm3": 4.35, "Hall_density_per_atom": 1.67, "Hall_mobility_for_each_nm_of_path_cm2_V_s": 0.428}}, "by_band_in_r²SCAN_for_equal_paths": {"about": "The bands near the Fermi level, upwards in energy, but for those with next to no part. Two that a screw axis sticks together on a face of the zone count as one.", "bands": [{"percent_of_the_conductivity": 58.2, "part_of_the_mean_Hall_coefficient_1e-10_m3_C": 8.12}, {"percent_of_the_conductivity": 41.8, "part_of_the_mean_Hall_coefficient_1e-10_m3_C": -9.29}]}, "magnetoresistance": {"about": "The rise of the resistivity in a field, in % and to no finer than 0.001, for equal paths. It depends only on the field times the path. A mean is over fields and currents along x, y and z. These values have no lab check.", "transverse_mean": {"r²SCAN": {"100 T nm": 2.5, "1000 T nm": 50.0}, "PBEsol": {"100 T nm": 2.7, "1000 T nm": 54.0}, "LAK": {"100 T nm": 2.6, "1000 T nm": 51.0}, "HSE06": {"100 T nm": 2.5, "1000 T nm": 51.0}, "r²SCAN with spin–orbit coupling": {"100 T nm": 1.9, "1000 T nm": 49.0}}, "longitudinal_mean": {"r²SCAN": {"100 T nm": 1.5, "1000 T nm": 25.0}, "PBEsol": {"100 T nm": 1.7, "1000 T nm": 27.0}, "LAK": {"100 T nm": 1.6, "1000 T nm": 24.0}, "HSE06": {"100 T nm": 1.5, "1000 T nm": 26.0}, "r²SCAN with spin–orbit coupling": {"100 T nm": 1.1, "1000 T nm": 24.0}}, "in_r²SCAN_at_100_T_nm": {"field along x": {"current along x": 1.3, "current along y": 2.8, "current along z": 1.5}, "field along y": {"current along x": 2.2, "current along y": 1.4, "current along z": 1.8}, "field along z": {"current along x": 3.1, "current along y": 3.7, "current along z": 1.6}}}, "Fermi_surface": {"r²SCAN": {"rho_lambda_1e-16_ohm_m2": {"along a": 24.2, "along b": 30.3, "along c": 35.5, "mean": 29.3}, "mean_speed_1e5_m_s": 4.49, "ballistic_conductance_1e15_S_m2": {"(001)": 0.229, "(100)": 0.294, "(010)": 0.244, "(110)": 0.282, "(101)": 0.265, "(011)": 0.238, "(111)": 0.27}}, "PBEsol": {"rho_lambda_1e-16_ohm_m2": {"along a": 22.6, "along b": 30.7, "along c": 33.5, "mean": 28.2}, "mean_speed_1e5_m_s": 4.68, "ballistic_conductance_1e15_S_m2": {"(001)": 0.241, "(100)": 0.311, "(010)": 0.244, "(110)": 0.296, "(101)": 0.279, "(011)": 0.244, "(111)": 0.282}}, "LAK": {"rho_lambda_1e-16_ohm_m2": {"along a": 22.9, "along b": 29.7, "along c": 33.4, "mean": 28.0}, "mean_speed_1e5_m_s": 4.58, "ballistic_conductance_1e15_S_m2": {"(001)": 0.242, "(100)": 0.309, "(010)": 0.249, "(110)": 0.296, "(101)": 0.278, "(011)": 0.249, "(111)": 0.282}}, "HSE06": {"rho_lambda_1e-16_ohm_m2": {"along a": 24.4, "along b": 30.9, "along c": 36.3, "mean": 29.7}, "mean_speed_1e5_m_s": 5.09, "ballistic_conductance_1e15_S_m2": {"(001)": 0.224, "(100)": 0.291, "(010)": 0.241, "(110)": 0.277, "(101)": 0.262, "(011)": 0.232, "(111)": 0.266}}, "r²SCAN with spin–orbit coupling": {"rho_lambda_1e-16_ohm_m2": {"along a": 27.2, "along b": 35.9, "along c": 40.2, "mean": 33.5}, "mean_speed_1e5_m_s": 4.09, "ballistic_conductance_1e15_S_m2": {"(001)": 0.202, "(100)": 0.26, "(010)": 0.209, "(110)": 0.246, "(101)": 0.234, "(011)": 0.204, "(111)": 0.236}}}, "at_0_K": {"Hall_coefficient_1e-10_m3_C": {"r²SCAN": {"equal_mean_free_paths": {"field along a": -2.53, "field along b": -0.104, "field along c": 7.88, "mean": 1.75}, "equal_relaxation_times": {"field along a": -6.74, "field along b": -7.13, "field along c": -0.721, "mean": -4.86}}}, "largest_change_of_a_component_with_finer_meshes_and_sheets_in_r²SCAN": {"equal_mean_free_paths": {"1e-10_m3_C": 0.009, "percent_of_the_largest_component": 0.1}, "equal_relaxation_times": {"1e-10_m3_C": 0.013, "percent_of_the_largest_component": 0.2}}}, "copper_calculated_likewise": {"Hall_coefficient_at_295_K_1e-10_m3_C": {"with_the_phonons'_scattering": {"r²SCAN": -0.399, "PBEsol": -0.389, "RPBE": -0.477}, "equal_mean_free_paths": {"r²SCAN": -0.357, "PBEsol": -0.358, "LAK": -0.35, "HSE06": -0.375}, "equal_relaxation_times": {"r²SCAN": -0.452, "PBEsol": -0.453, "LAK": -0.444, "HSE06": -0.472}}, "transverse_magnetoresistance_at_100_T_nm_percent": {"r²SCAN": 0.027, "PBEsol": 0.027, "LAK": 0.027, "HSE06": 0.028}}, "structure_in_r²SCAN": {"conventional_cell": {"lengths_A": [5.6051, 8.7595, 9.383], "angles_deg": [90.0, 90.0, 90.0]}, "primitive_vectors_A": [[-2.8026, 4.3798, 4.6915], [2.8026, -4.3798, 4.6915], [2.8026, 4.3798, -4.6915]], "fractional_sites": [["Cs", 0.3071, 0.0571, 0.25], ["Cs", 0.6929, 0.9429, 0.75], ["Hg", 0.7393, 0.6681, 0.0712], ["Hg", 0.097, 0.6681, 0.4288], ["Hg", 0.903, 0.3319, 0.5712], ["Hg", 0.2607, 0.3319, 0.9288]]}, "notes_on_the_results": {"doubts": ["In HSE06 the program warned of a possible lower state, with a gap or unpaired spins, though true metals can get that warning too. None was searched for.", "For a field along at least one axis, the Hall coefficient's sign depends on the scattering.", "In r²SCAN its bands' parts of the mean Hall coefficient for equal paths nearly cancel, so unequal scattering could change even its sign."]}, "run_times": ["r²SCAN relaxation of the crystal, with a search for lower electronic states, in our DFT code (6 atoms): 526 s on 32 vCPUs (AMD EPYC).", "r²SCAN Fermi sheets at 295 K, with their orbits in a magnetic field, in our DFT code (6 atoms): 153 s on 16 vCPUs (AMD EPYC).", "r²SCAN Fermi sheets at 0 K, with their orbits in a magnetic field, in our DFT code, 2 runs (6 atoms): 75 to 198 s each on 16 vCPUs (AMD EPYC 9755, Intel Xeon).", "PBEsol Fermi sheets at 295 K, with their orbits in a magnetic field, in our DFT code (6 atoms): 160 s on 16 vCPUs (Intel Xeon).", "LAK Fermi sheets at 295 K, with their orbits in a magnetic field, in our DFT code (6 atoms): 165 s on 16 vCPUs (AMD EPYC).", "HSE06 Fermi sheets at 295 K, with their orbits in a magnetic field, in our DFT code (6 atoms): 458 s on 16 vCPUs (Intel Xeon).", "r²SCAN with spin–orbit coupling Fermi sheets at 295 K, with their orbits in a magnetic field, in our DFT code (6 atoms): 170 s on 16 vCPUs (AMD EPYC)."]}